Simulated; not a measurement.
{"formula": "MgCd2S3", "space_group": "Cmc2_1", "property": "quasiparticle band gap", "method": {"name": "G₀W₀ from r²SCAN, without phonons or spin–orbit coupling, but for the values that name the coupling", "program": "dft", "known_error": "In our tests on 44 semiconductors without heavy atoms, none an oxide, G₀W₀ from r²SCAN missed the measured band gap by 0.15 eV on average, and was more often too wide."}, "notes": ["For the gap with spin–orbit coupling, each band edge is moved as the coupling moves it in r²SCAN.", "Excitons absorb light below this gap: by some tens of meV in a covalent semiconductor, by up to several tenths of an eV in an oxide, and by 1 to 4 eV where molecular ions or separate groups, such as NO₂⁻ or VO₄³⁻, hold them.", "The DFT code gives the quasiparticle levels, and our own scripts extrapolate them in plane waves and k-points and interpolate them onto a denser mesh of k-points."], "structure": {"cell": {"a": 12.341, "b": 7.125, "c": 6.669}, "sites": [["Mg", "4a", 0, 0.1645, 0], ["Cd", "8b", 0.1652, 0.3313, 0.4989], ["S", "4a", 0, 0.1559, 0.3675], ["S", "8b", 0.1617, 0.3289, 0.8817]], "relaxed_in": "r²SCAN", "starting_structure": "a calculated one from the Alexandria database"}, "values": {"band_gap_eV": 3.39, "gap_type": "direct", "valence_top_at": "Γ", "conduction_bottom_at": "Γ", "least_direct_gap_eV": 3.39, "numerical_error_eV": 0.06, "quasiparticle_weight_at_valence_top": 0.77, "quasiparticle_weight_at_conduction_bottom": 0.82, "gap_between_the_same_states_in_r²SCAN_eV": 2.41, "gap_between_the_same_states_with_bare_exchange_eV": 8.8, "band_gap_with_spin_orbit_eV": 3.38, "least_direct_gap_with_spin_orbit_eV": 3.38}, "ground_state": {"method": "r²SCAN", "program": "dft", "energy_above_hull_meV_per_atom": 8, "band_gap_eV": 2.41, "magnetic_order": "none"}, "notes_on_the_results": {"notes": ["On 27 k-points, with the screening and the empty bands cut off at 100 eV, G₀W₀'s gap is an unconverged 3.21 eV. Extrapolating the mesh, from 8 and 27 points, changes that by +0.02 eV. Extrapolating the basis, by runs with harder PAW files and cutoffs of up to 260 eV on a coarser mesh, and by a remainder that is fitted to higher cutoffs in small cells, changes it by +0.16 eV. The numerical error is about ±0.06 eV, mostly from the basis.", "Spin–orbit coupling changes r²SCAN's gap by under 0.02 eV."]}, "run_times": {"this_property": ["G₀W₀@r²SCAN quasiparticle energies with their ground state, 3 runs (12 atoms): from 30 s (6 k-points, 734 bands, 100 eV screening cutoff) to 48 s (6 k-points, 784 bands, 105 eV screening cutoff) on 4 vCPUs (AMD EPYC), summing to 1.9 min.", "G₀W₀@r²SCAN quasiparticle energies with their ground state, 2 runs (12 atoms): 29 s (3×3×3 k-mesh, 734 bands, 100 eV screening cutoff) and 54 s (6 k-points, 1,479 bands, 165 eV screening cutoff) on 16 vCPUs (AMD EPYC).", "G₀W₀@r²SCAN quasiparticle energies with their ground state (12 atoms, 6 k-points, 2,859 bands, 260 eV screening cutoff): 2.0 min on 60 vCPUs (Intel Xeon).", "r²SCAN single point with band energies (12 atoms, 36 k-points, bands at 9 k-points): 10 s on 4 vCPUs (AMD EPYC).", "r²SCAN+SOC single point with band energies (12 atoms, 36 k-points, with a search for the band edges over many further k-points): 22 s on 16 vCPUs (AMD EPYC).", "Together these used 2.6 vCPU-hours."]}}